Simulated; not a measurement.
{"formula": "Li2MnGe3O8", "space_group": "R-3m", "property": "refractive index and optical absorption", "method": {"name": "r²SCAN+U by independent particles, moved to HSE06's gap, without excitons, local fields, phonons or spin–orbit coupling", "program": "dft", "known_error": "We have no test on magnets, and in our tests on 54 other crystals with direct gaps over 1.2 eV, it missed the refractive index measured below the gap by 3% on average."}, "notes": ["In a magnet one shift for all transitions is crude, and those within an ion's own shell, which colour many such crystals, are missing.", "The onsets share the error of HSE06's gap. In our tests on eight chalcogenides of divalent manganese, HSE06 missed the measured gap by 0.3 eV on average, and was about 1 eV too narrow in the one oxide.", "The remaining notes are on the crystal's structure and ground state.", "In our tests on oxides of divalent Mn or Ni, the gap in r²SCAN with a U was mostly too narrow, by up to 1.8 eV.", "r²SCAN+U can choose the wrong magnetic order, or give one to a crystal that really has none."], "values": {"refractive_index_at_long_wavelengths": 1.81, "electronic_permittivity": 3.26, "refractive_index_at_589_nm": 1.83, "refractive_index_at_589_nm_by_polarisation": {"across c": 1.83, "along c": 1.82}, "birefringence_at_long_wavelengths": 0.012, "birefringence_at_589_nm": 0.011, "abbe_number": 49, "onset_of_direct_absorption_at_1_per_μm_eV": 5.25, "onset_above_band_gap_eV": 2.36, "onset_of_direct_absorption_at_10_per_μm_eV": 6.16, "direct_absorption_at_589_nm_per_μm": 0, "efficiency_of_an_ideal_solar_cell_0.5_μm_thick_by_direct_absorption_percent": 0.3}, "structure": {"cell": {"a": 5.737, "c": 15.287}, "sites": [["Li", "6c", 0, 0, 0.3877], ["Mn", "3a", 0, 0, 0], ["Ge", "9d", 0.5, 0, 0.5], ["O", "6c", 0, 0, 0.2361], ["O", "18h", 0.1534, 0.8466, 0.1]], "relaxed_in": "r²SCAN+U (U = 1.7 eV on Mn)", "starting_structure": "a calculated one, made by putting other elements into a structure from the Materials Project or the Crystallography Open Database and relaxing it with the learned potential PET-OMat"}, "ground_state": {"method": "r²SCAN+U", "program": "dft", "energy_above_hull_meV_per_atom": 38, "magnetic_order": "antiferromagnetic"}, "notes_on_the_results": {"notes": ["Every transition is moved up by 1.04 eV, which makes the least direct gap 2.93 eV, as in HSE06. The band gap in HSE06 is 2.89 eV, and without phonons nothing is absorbed between the two.", "The transition across r²SCAN+U's least direct gap is forbidden or nearly so: its Kane energy 2|p|²/m is under 0.01 eV. The first transition at that point whose mean Kane energy is 1 eV or more lies 2.31 eV higher.", "Direct absorption that is under 1 per μm, but can still matter in a thick piece, begins at the least direct gap of 2.93 eV.", "Some polarisation reaches 1 per μm at 5.11 eV, and at 5.26 eV all of them do, a spread of 0.15 eV. By axis, it is first reached at 5.26 eV across c and 5.11 eV along c.", "Up to 10 eV, the mean ε₂, smoothed by 0.1 eV, has a peak of 1.7 at 7.1 eV.", "Sunlight (AM1.5G) offers 2.5 mA/cm² above the band gap of 2.89 eV, of which a film 500 nm thick on a mirror, with no reflection at its front, absorbs 0.1. With only the radiative loss of a perfect absorber with that gap, a film's efficiency would be 0.3%.", "The remaining notes are on the crystal's structure and ground state.", "The crystal lies 38 meV per atom above another structure of this formula, one built by analogy with a form of Li₂CoGe₃O₈, in space group P2_13."]}, "run_times": {"this_property": ["HSE06 single point (28 atoms, 32 k-points, spin-polarised): 28 s on 16 vCPUs (Intel Xeon).", "r²SCAN+U single point with independent-particle optics (28 atoms, 200 k-points, 191 bands, k·p interpolation between the k-points, spin-polarised): 91 s on 16 vCPUs (Intel Xeon).", "r²SCAN+U single point with independent-particle optics (28 atoms, 200 k-points, 1 k-point for the optics, 47 empty bands, spin-polarised): 22 s on 16 vCPUs (AMD EPYC).", "Together these used 38 vCPU-minutes."]}}